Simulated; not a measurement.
{"formula": "VMn", "space_group": "Pm-3m", "property": "surface energy and work function", "of": {"face": "(1 1 0)", "termination": "VMn, with VMn at 2.10 Å beneath it as cut"}, "method": {"name": "r²SCAN on a slab", "program": "dft", "known_error": "In our r²SCAN tests on four faces of Fe and Ni, work functions were 0.25 to 1.0 eV too low, and Fe's mean surface energy matched measurement; other magnets' are untested."}, "notes": ["The slab was started in the crystal's magnetic order, and no other was tried at the face.", "The surface stress is rough: in our test on one face of a metal, it went from 0.8 to 1.9 N/m with the mesh and the thickness.", "The moments are sizes, for each element's outermost atoms, however deep those lie. Each is within a sphere whose radius is about 0.4 of its atom's shortest bond, so a change in that bond at the face changes the value by that alone.", "The cut breaks 32.0 V–Mn (2.58 Å), 16.0 Mn–Mn (2.97 Å) and 16.0 V–V (2.97 Å) bonds per nm², for the two new faces together.", "The slab is bare and stoichiometric. A learned potential (PET-OMat) chose its cut and starting positions, from which r²SCAN relaxed it. A reconstruction may have been missed, and no other thickness was tried.", "The remaining notes are on the crystal's structure and ground state.", "r²SCAN can give a metal moments that are too large, or that the real one lacks, and can choose the wrong order.", "r²SCAN's large moments on V made several metals' volumes over 5% too large in our tests."], "caution": "The crystal's structure or ground state is in some doubt; see the notes after the results.", "structure": {"cell": {"a": 2.975}, "sites": [["V", "1a", 0, 0, 0], ["Mn", "1b", 0.5, 0.5, 0.5]], "relaxed_in": "r²SCAN", "starting_structure": "a measured one from the Crystallography Open Database", "slab": {"atoms": 14, "thickness_A": 14.7, "surface_cell": {"a": 2.98, "b": 4.21, "gamma": 90.0}}}, "values": {"surface_energy_J_per_m2": 2.24, "work_function_eV": 4.51, "tensile_surface_stress_averaged_over_directions_N_per_m": -0.1, "outer_atoms_move_out_from_slab_middle_A": {"V": 0.12, "Mn": -0.07}, "moment_within_spheres_of_topmost_atoms_μB": {"V": 2.26, "Mn": 3.33}, "their_moment_within_spheres_in_the_crystal_μB": {"V": 1.96, "Mn": 2.62}}, "ground_state": {"method": "r²SCAN", "program": "dft", "energy_above_hull_meV_per_atom": 0, "magnetic_order": "ferrimagnetic"}, "notes_on_the_results": {"notes": ["The remaining notes are on the crystal's structure and ground state.", "Its volume ends 8% larger than in the measured structure from which it began, which is beyond the usual error.", "Learned potentials relaxed some other structures of this formula and put them higher, and DFT didn't calculate them, so one may still be lower."]}, "run_times": {"this_property": ["The learned potential PET-OMat, first guess at the structure, which DFT may not use (2 atoms): 17 s on 4 vCPUs (Intel Xeon).", "The learned potential PET-OMat, screening and relaxations of candidate slabs, 3 runs (at most 96 atoms): from 16 s (1 face) to 42 s (7 faces) on 16 vCPUs, summing to 77 s.", "r²SCAN relaxation in a fixed cell (14 atoms, 117 k-points, spin-polarised, cell with vacuum, 5 steps): 4 s on one H100 GPU.", "r²SCAN single point (14 atoms, 247 k-points, spin-polarised, cell with vacuum): 37 s on 16 vCPUs (AMD EPYC).", "r²SCAN single point, 3 runs (2 atoms, spin-polarised): from 16 s (7,942 k-points) to 70 s (6,422 k-points) on 4 vCPUs, summing to 2.4 min.", "r²SCAN relaxation in a fixed cell, 3 runs (spin-polarised, cell with vacuum): from 24 s (10 atoms, 169 k-points, 4 steps) to 52 s (28 atoms, 45 k-points, 5 steps) on 16 vCPUs (AMD EPYC), summing to 1.7 min.", "r²SCAN single point, 3 runs (spin-polarised, cell with vacuum): from 28 s (14 atoms, 169 k-points) to 80 s (28 atoms, 104 k-points) on 16 vCPUs (AMD EPYC), summing to 2.3 min.", "r²SCAN single point (4 atoms, 3,952 k-points, spin-polarised): 1.8 min on 4 vCPUs (AMD EPYC).", "Together these used 1.9 vCPU-hours and 4 s of an H100.", "These runs were for 4 cuts of its faces together."]}}